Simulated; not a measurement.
{"formula": "Cs3VO(CO3)(O2)2", "space_group": "Cm", "property": "second-order optical susceptibility", "method": {"name": "r²SCAN perturbation theory to third order, for the electrons at low frequency with the ions held", "program": "The DFT code, with our own scripts for the figures over directions", "known_error": "In our tests on 17 crystals with gaps over 1.5 eV in r²SCAN, a main entry was typically 15% from the one measured with infrared light and at worst 3 times it, in NaNO₂, and small entries were far rougher."}, "notes": ["The response has local fields but no excitons, and keeps r²SCAN's own gap, which is about 2.6 eV on its k-mesh, though a mesh can miss the band edges.", "d is half of χ⁽²⁾, in Voigt's notation with x along a, y along b and z normal to both. Symmetry, and Kleinman's at low frequency, gives the entries that aren't listed, and all change sign in the inverted crystal.", "A powder's d is Kurtz and Perry's root mean square over orientations, which ignores phase matching. The largest d is a size, without its sign.", "Miller's ratio is the powder's d over the cube of the mean linear susceptibility.", "A direction in square brackets is a lattice vector's.", "The remaining notes are on the crystal's structure and ground state.", "In a chromate or an alkali metal's vanadate, the gap in r²SCAN can be too wide, as four were by 15 to 23% in our tests."], "structure": {"cell": {"a": 9.45, "b": 10.113, "c": 6.18, "beta": 123.3}, "sites": [["Cs", "2a", 0, 0, 0], ["Cs", "4b", 0.0321, 0.2808, 0.5468], ["V", "2a", 0.4038, 0, 0.9144], ["C", "2a", 0.7264, 0, 0.2418], ["O", "2a", 0.3001, 0, 0.6001], ["O", "2a", 0.634, 0, 0.3353], ["O", "2a", 0.6404, 0, 0.9857], ["O", "2a", 0.8855, 0, 0.3765], ["O", "4b", 0.2978, 0.127, -0.003], ["O", "4b", 0.4258, 0.1896, 0.9728]], "relaxed_in": "r²SCAN", "starting_structure": "a measured one from the Crystallography Open Database"}, "values": {"powder_d_pm_per_V": 2.16, "largest_d_with_pump_and_harmonic_polarised_alike_pm_per_V": 4.8, "light_polarised_for_that_d": "along [101]", "d_pm_per_V": {"d31": 2.37, "d13": 1.55, "d11": 1.26, "d12": -1.22, "d32": 0.75, "d33": 0.3}, "refractive_indices_for_light_polarised": {"at θ = 53° from z and φ = 180° from x": 1.625, "along b": 1.63, "at θ = 37° from z and φ = 0° from x": 1.636}, "miller_ratio_pm_per_V": 0.475}, "ground_state": {"method": "r²SCAN", "program": "dft", "energy_above_hull_meV_per_atom": 48, "magnetic_order": "none"}, "run_times": {"this_property": ["r²SCAN DFPT Raman tensors and χ⁽²⁾ with their ground state (13 atoms, 4×4×4 k-mesh, further k-points of its own for the field's response): 99 s on 16 vCPUs (Intel Xeon)."]}}